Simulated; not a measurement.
{"formula": "ThAs", "space_group": "Fm-3m", "property": "plasma frequency and Fermi velocity", "method": {"name": "r²SCAN+rVV10", "program": "The DFT code and BoltzTraP2 26.3.1", "known_error": "In our tests on 28 metals, its plasma frequencies missed the measured ones by 13% in the median and were mostly too high, most of all in the magnets Fe and FeSn, at 1.7 and 2.6 times the measured."}, "notes": ["BoltzTraP2 interpolated the bands from 145 irreducible k-points. The sums over the Fermi surface are at 300 K, without spin–orbit coupling. The plasma frequency is Drude's, unscreened. All electrons are taken to have one mean free path λ, which isn't calculated. Correlations that make electrons heavier are left out."], "values": {"plasma_frequency_eV": 5.43, "rms_fermi_velocity_1e5_m_per_s": 6.64, "resistivity_times_mean_free_path_1e-16_ohm_m2": 12.0}, "structure": {"cell": {"a": 5.992}, "sites": [["Th", "4a", 0, 0, 0], ["As", "4b", 0.5, 0.5, 0.5]], "relaxed_in": "r²SCAN+rVV10", "starting_structure": "a measured one from the Crystallography Open Database"}, "ground_state": {"method": "r²SCAN+rVV10", "program": "dft", "energy_above_hull_meV_per_atom": 0, "magnetic_order": "none"}, "run_times": {"this_property": ["r²SCAN+rVV10 single point with band energies, 3 runs (2 atoms, 9×9×9 k-mesh): from 5 s (bands at 56 k-points) to 7 s (bands at 320 k-points) on 4 vCPUs (AMD EPYC), summing to 17 s.", "BoltzTraP2, band interpolation and Boltzmann transport, 2 runs (2 atoms, 3 bands): 6 s (56 irreducible k-points) and 7 s (145 irreducible k-points) on 4 vCPUs (AMD EPYC).", "Together these used 2.0 vCPU-minutes."]}}